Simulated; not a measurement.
{"formula": "K2PbO3", "space_group": "Cmc2_1", "property": "Raman spectrum", "method": {"name": "harmonic modes at Γ, from force constants, Born charges and Raman tensors by perturbation theory in r²SCAN, with Placzek's formula for a powder's areas at 532 nm and 300 K, off resonance", "program": "The DFT code, with our own scripts for the modes, their symmetries and their areas", "known_error": "In our tests on 40 insulators, half of 110 measured Raman lines were met within 1.4%, and nine in ten within 7%; the line of largest area was the one that is measured strongest in 8 of 10 crystals (whose spectra we took from memory), and no efficiency was set against a measured one."}, "notes": ["Strongest means of largest area. Widths aren't calculated, and a narrow line may stand taller.", "Only a few kinds of bond are examined in naming a mode's motion, so it may also stretch others.", "The vibrations are calculated without spin–orbit coupling, which can shift them with such heavy atoms.", "Stability away from Γ wasn't calculated.", "The remaining notes are on the crystal's structure and ground state.", "A real form can lie above another if it is made at high pressure or temperature. DFT can also misrank two forms, as r²SCAN puts rutile above anatase, and hcp Co above bcc.", "The gap in r²SCAN is typically 20 to 30% too narrow, by our tests."], "caution": "Some of these results are doubtful; see the notes after them.", "values": {"lines_allowed_by_symmetry": 33, "strongest_line_cm-1": 594, "strongest_line_percent_of_area": 32, "strongest_line_efficiency_1e-9_per_cm_per_sr": 350, "total_efficiency_1e-9_per_cm_per_sr": 1100, "lines": [{"frequency_cm-1": 76, "symmetry": "A1", "area_percent_of_strongest": 10, "kinetic_energy_and_motion": "K 53%, Pb 25%, O 22%"}, {"frequency_cm-1": 79, "symmetry": "A2", "area_percent_of_strongest": "<1", "kinetic_energy_and_motion": "Pb 67%, O 17%, K 16%"}, {"frequency_cm-1": 98, "symmetry": "A1", "area_percent_of_strongest": 21, "kinetic_energy_and_motion": "K 50%, Pb 47%"}, {"frequency_cm-1": 100, "symmetry": "B1", "area_percent_of_strongest": "<1", "kinetic_energy_and_motion": "K 51%, O 49%"}, {"frequency_cm-1": 102, "symmetry": "A2", "area_percent_of_strongest": "<1", "kinetic_energy_and_motion": "K 75%"}, {"frequency_cm-1": 107, "symmetry": "B1", "area_percent_of_strongest": "<1", "kinetic_energy_and_motion": "K 89%"}, {"frequency_cm-1": 118, "symmetry": "B2", "area_percent_of_strongest": 5, "kinetic_energy_and_motion": "K 76%, Pb 18%"}, {"frequency_cm-1": 129, "symmetry": "A2", "area_percent_of_strongest": "<1", "kinetic_energy_and_motion": "K 77%, Pb 16%"}, {"frequency_cm-1": 130, "symmetry": "A1", "area_percent_of_strongest": 11, "kinetic_energy_and_motion": "Pb 44%, K 40%, O 17%"}, {"frequency_cm-1": 136, "symmetry": "B2", "area_percent_of_strongest": 3, "kinetic_energy_and_motion": "K 76%, Pb 18%"}, {"frequency_cm-1": 138, "symmetry": "A2", "area_percent_of_strongest": 2, "kinetic_energy_and_motion": "K 97%"}, {"frequency_cm-1": 140, "symmetry": "B1", "area_percent_of_strongest": "<1", "kinetic_energy_and_motion": "K 65%, O 18%, Pb 17%"}, {"frequency_cm-1": 156, "symmetry": "B2", "area_percent_of_strongest": "<1", "kinetic_energy_and_motion": "K 83%"}, {"frequency_cm-1": 161, "symmetry": "B1", "area_percent_of_strongest": 2, "kinetic_energy_and_motion": "K 65%, O 32%"}, {"frequency_cm-1": 162, "symmetry": "A1", "area_percent_of_strongest": 4, "kinetic_energy_and_motion": "K 50%, O 50%"}, {"frequency_cm-1": 170, "symmetry": "A1", "area_percent_of_strongest": 1, "kinetic_energy_and_motion": "K 79%, O 18%"}, {"frequency_cm-1": 171, "symmetry": "A2", "area_percent_of_strongest": 2, "kinetic_energy_and_motion": "O 65%, K 33%"}, {"frequency_cm-1": 186, "symmetry": "B2", "area_percent_of_strongest": 14, "kinetic_energy_and_motion": "Pb 54%, K 31%, O 15%"}, {"frequency_cm-1": 226, "symmetry": "A1", "area_percent_of_strongest": 1, "kinetic_energy_and_motion": "O 91%"}, {"frequency_cm-1": 231, "symmetry": "A2", "area_percent_of_strongest": 11, "kinetic_energy_and_motion": "O 99%"}, {"frequency_cm-1": 232, "symmetry": "B1", "area_percent_of_strongest": 2, "kinetic_energy_and_motion": "O 93%"}, {"frequency_cm-1": 236, "symmetry": "B2", "area_percent_of_strongest": 10, "kinetic_energy_and_motion": "O 76%, Pb 16%"}, {"frequency_cm-1": 275, "symmetry": "B2", "area_percent_of_strongest": 1, "kinetic_energy_and_motion": "O 89%"}, {"frequency_cm-1": 298, "symmetry": "B1", "area_percent_of_strongest": 7, "kinetic_energy_and_motion": "O 98%; stretches Pb–O"}, {"frequency_cm-1": 365, "symmetry": "A1", "area_percent_of_strongest": 8, "kinetic_energy_and_motion": "O 93%; stretches Pb–O"}, {"frequency_cm-1": 369, "symmetry": "A2", "area_percent_of_strongest": 2, "kinetic_energy_and_motion": "O 100%; stretches Pb–O"}, {"frequency_cm-1": 417, "symmetry": "B1", "area_percent_of_strongest": "<1", "kinetic_energy_and_motion": "O 87%; stretches Pb–O"}, {"frequency_cm-1": 451, "symmetry": "A2", "area_percent_of_strongest": 2, "kinetic_energy_and_motion": "O 97%; stretches Pb–O"}, {"frequency_cm-1": 468, "symmetry": "B2", "area_percent_of_strongest": 3, "kinetic_energy_and_motion": "O 97%; stretches Pb–O"}, {"frequency_cm-1": 492, "symmetry": "A1", "area_percent_of_strongest": 77, "kinetic_energy_and_motion": "O 99%; stretches Pb–O"}, {"frequency_cm-1": 499, "symmetry": "B2", "area_percent_of_strongest": 3, "kinetic_energy_and_motion": "O 97%; stretches Pb–O"}, {"frequency_cm-1": 578, "symmetry": "B2", "area_percent_of_strongest": 12, "kinetic_energy_and_motion": "O 96%; stretches Pb–O"}, {"frequency_cm-1": 594, "symmetry": "A1", "area_percent_of_strongest": 100, "kinetic_energy_and_motion": "O 94%; stretches Pb–O"}], "optical_modes_by_where_symmetry_allows_them": {"Raman": "8A2", "Raman and infrared": "9A1 + 7B1 + 9B2"}, "mean_electronic_permittivity": 3.43}, "structure": {"cell": {"a": 10.632, "b": 6.966, "c": 6.007}, "sites": [["K", "8b", 0.1627, 0.1381, 0], ["Pb", "4a", 0, 0.4007, 0.4679], ["O", "4a", 0, 0.1251, 0.3581], ["O", "8b", 0.1332, 0.4656, 0.733]], "relaxed_in": "r²SCAN", "starting_structure": "a calculated one from the Materials Project"}, "ground_state": {"method": "r²SCAN", "program": "dft", "energy_above_hull_meV_per_atom": 29, "magnetic_order": "none"}, "notes_on_the_results": {"notes": ["The line at 492 cm⁻¹ is 77% as strong as the strongest, so the calculation's error could make them change places.", "In the vibration at 594 cm⁻¹, with the largest move of an atom taken as 0.1 Å, the first-order changes of length include 0.00 to +0.11 Å for Pb–O (2.03 to 2.21 Å long, and changing most at 2.03) and −0.06 to 0.00 Å for K–O (2.66 to 3.11 Å long, and changing most at 2.66).", "For the three strongest lines, the sites with at least 15% of the kinetic energy are: O1 (92%) in the A1 line at 594 cm⁻¹; O2 (97%) in the A1 line at 492 cm⁻¹; K (50%) and Pb (47%) in the A1 line at 98 cm⁻¹. An element's sites are numbered in the structure's order.", "With a least direct gap of only 1.83 eV in r²SCAN, the Raman strengths are rough, and in our test a gap of 1.2 eV gave ZnO the wrong strongest line. They grow fast as a gap narrows, so any error in the gap shows in them, and a laser of 2.33 eV that is near the real gap, or above it, gives other strengths, by resonance.", "Polar modes are given at their transverse frequencies, with only the Raman area that is scattered within about 15 cm⁻¹ of those. Their longitudinal and oblique waves scatter at other frequencies, up to 617 cm⁻¹, and are left out of the lines, the total and the shares.", "The remaining notes are on the crystal's structure and ground state.", "The crystal lies 29 meV per atom above another structure of this formula, a measured one (COD 1527292) in space group P6_3/mcm."]}, "run_times": {"this_property": ["r²SCAN DFPT Γ-point phonons, permittivity and Born charges with their ground state (12 atoms, 72 k-points, further k-points of its own for the field's response): 92 s on 4 vCPUs (AMD EPYC 9R45).", "r²SCAN DFPT Raman tensors and χ⁽²⁾ with their ground state (12 atoms, 4×4×4 k-mesh, 5×5×5 k-mesh for the density and further k-points of its own for the field's response): 52 s on 16 vCPUs (AMD EPYC).", "Together these used 20 vCPU-minutes."]}}